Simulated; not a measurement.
{"material": "Ruddlesden–Popper Ca₄Zr₃O₁₀, as a (001) film at −2% biaxial strain", "wanted": "its permittivity, soft modes and gap, as a capacitor's dielectric", "series": ["Ruddlesden–Popper Caₙ₊₁ZrₙO₃ₙ₊₁, as a (001) film at −2% biaxial strain: n changes", "Ruddlesden–Popper A₄Zr₃O₁₀, as a (001) film at −2% biaxial strain: A changes", "Ruddlesden–Popper Ca₄M₃O₁₀, as a (001) film at −2% biaxial strain: M changes", "Ruddlesden–Popper Ca₄Zr₃O₁₀, as a (001) film under biaxial strain: the strain changes"], "method": "Plane-wave PAW DFT in VASP 6.6.1 (a patched build, r10), at 0 K and without spin, in a neutral periodic cell, Ca₈Zr₆O₂₀. It has a cutoff of 600 eV, mostly the GW potentials, a correction for Pulay stress, and 16 k-points, moved a quarter of a step off Γ. The learned potential PET-MAD searched for distortions from 33 shaken starts, and PBEsol relaxed its lowest minimum. Each functional relaxed the atoms and the lattice itself, and went on downhill wherever a vibration at Γ was unstable, alone or with a strain, whose stiffness was taken from the learned potential. So only distortions with this cell's period were tried. The film is a bulk cell with no surfaces, which can stretch and shear out of its plane. Its strain is counted from the stress-free cell's lattice in the same functional, made tetragonal at its own volume, and is positive in tension. Force constants are by central differences: along all 99 directions in PBEsol, and along the soft and polar ones (17 in r²SCAN+rVV10 and 19 in the LDA) in the others, with PBEsol's between the rest. Optical permittivities and Born charges are by perturbation theory, which VASP doesn't have for meta-GGAs. So each permittivity that is labelled r²SCAN+rVV10 has that functional's structure and forces, but PBEsol's optical part and Born charges on that structure. For fields of 1 MV/cm, the atoms are relaxed at fixed strain under the field's forces on their zero-field Born charges, with the symmetry that the field leaves. Gaps are on a finer mesh through Γ. A hybrid's is for the r²SCAN+rVV10 structure, as PBEsol's gap there plus the hybrid's change from it on a coarse mesh. The dielectric-dependent hybrid is PBE0 with its share of exact exchange set to 1 over PBEsol's mean optical permittivity there.", "definitions": "Permittivities are relative and at fixed strain, for one domain with classical ions at 0 K, and have no part from moving walls, hopping defects or carriers. a, b and c are the conventional axes of the ideal Ruddlesden–Popper structure, as this cell deforms them. Where it shears them, values along a, b and c are along the three perpendicular directions that lie nearest to them. A mean is a third of the trace. A numerical range is for every force constant being 0.1 eV/Å² stiffer or softer, and a permittivity is given as over a value where a direction that carries a dipole is too flat to resolve. The permittivity between two fields is the change in electric displacement over the change in field, each applied to the relaxed cell. An axis's soft mode is the lowest transverse vibration that gives at least a tenth of the ions' permittivity along it, or else the one that gives most. Where several give about a tenth, a slight change in the forces can change which that is. Even with no strain, a film's plane can split equal vibrations, and so their share. A negative frequency is an imaginary one. A polar distortion is one that allows a polarisation which the ions on their ideal sites wouldn't, and may be only a dopant's off-centring. Shifts are from the nearest ideal sites, less the anions' mean shift. Their polarisation has no part from the electrons, and includes that of the atoms that move around a dopant or vacancy, which isn't ferroelectricity. Space groups hold within 0.012 Å, and coordinations are Hoppe's effective ones. A cell's framework is the bonds of the cations on Zr's sites, up to 1.3 times each one's mean length. The cell counts as its phase while it keeps most of the ideal framework's bonds, gains few others, and keeps roughly its shape, so it may be tilted, distorted, or rebuilt around a dopant.", "known_errors": ["Against measurements, where the first method is judged by marks that were set beforehand. In these checks alone, a cell with any polar distortion counts as having a 1/ε of 0, since none of the measured crystals is ferroelectric.", "1/ε of zirconates, hafnates, scandates and like perovskites at room temperature, in r²SCAN+rVV10, PBEsol and the LDA: 22 values are off by a mean 10%, 13% and 11%, or with signs −2.5%, −8% and −2.3% (mark 20%). That passes.", "1/ε between undoped oxides or their axes, in r²SCAN+rVV10, PBEsol and the LDA: 20 changes are off by 23%, 24% and 26% of their mean size (mark 50%); the sign is right in 20, 20 and 20 of 20 (mark 80%). That passes. Scored again afterwards, with each polar cell's own permittivity: 20 changes are off by 24%, 26% and 26% of their mean size; the sign is right in 20, 19 and 20 of 20.", "Anatase's soft mode under strain, with no measurement on strained rutile, in r²SCAN+rVV10, PBEsol and the LDA: 3 changes are off by 113%, 121% and 62% of their mean size (mark 50%); the sign is right in 3, 3 and 3 of 3 (mark 100%). That misses.", "The permittivity in a field has no check against measurements for such oxides.", "Undoped oxides' soft modes at room temperature, in r²SCAN+rVV10, PBEsol and the LDA: 11 values are off by a mean 17%, 27% and 15%, or with signs −14%, −27% and −9% (mark 15%). That misses.", "Lattice constants from rutile to RuO₂, IrO₂ and SnO₂, in r²SCAN+rVV10, PBEsol and the LDA: 6 changes are off by 10%, 17% and 16% of their mean size (mark 20%); the sign is right in 6, 6 and 6 of 6 (mark 100%). That passes.", "Undoped oxides' lattice constants at room temperature, in r²SCAN+rVV10, PBEsol and the LDA: 12 values are off by a mean 0.2%, 0.3% and 1.2%, or with signs −0.2%, −0.3% and −1.2% (mark 0.5%). That passes.", "Undoped oxides' optical permittivity, which for the first method is PBEsol's on its structure, in r²SCAN+rVV10, PBEsol and the LDA: 7 values are off by a mean 15%, 16% and 15%, or with signs 15%, 16% and 15% (mark 10%). That misses.", "Undoped oxides' gaps, mostly optical ones, in HSE06, the dielectric-dependent hybrid, r²SCAN+rVV10, PBEsol and the LDA: 18 values are off by a mean 8%, 6%, 29%, 42% and 40%, or with signs −2.6%, 3.0%, −29%, −42% and −40% (mark 10%); 11 changes are off by 38%, 20%, 38%, 48% and 43% of their mean size (mark 50%); the sign is right in 10, 11, 10, 9 and 10 of 11 (mark 80%). That passes.", "A ferroelectric cell's permittivity is that of one frozen domain. So a dopant or strain that makes it more polar can lower it here, and yet raise it at room temperature, by bringing the Curie point nearer. No such permittivity has a check against measurements.", "A finer k-mesh moved a soft mode's force constant by up to 0.1 eV/Å² in rutile, anatase and SrTiO₃, which is about 3% of a permittivity of 100, and 30% of one of 1,000. Equivalent axes can differ by as much. Four cases were repeated whole on finer meshes, which moved their gaps by under 1%.", "In the first 63 repeats in Quantum ESPRESSO, with other potentials, PBEsol's 1/ε differed by a median 3%. Soft crystals differed more: KTaO₃'s permittivity was about 330 here and 2,500 there, and BaO's 109 and 75.", "The learned potential slightly favours polar forms. Of the first 135 cells that were searched again from another seed, two ended lower, by 1 and 4 meV per formula unit. "], "static_permittivity_normal_to_the_film": {"r²SCAN+rVV10": 33.7, "PBEsol": 39.4, "LDA": 43.2}, "static_permittivity_along_a_b_c": {"r²SCAN+rVV10": [25.8, 25.8, 33.7], "PBEsol": [27.9, 27.9, 39.4], "LDA": [26.7, 26.7, 43.1]}, "mean_static_permittivity": {"r²SCAN+rVV10": 28.4, "PBEsol": 31.8, "LDA": 32.2}, "principal_static_permittivities": {"r²SCAN+rVV10": [22.8, 26.8, 35.6], "PBEsol": [24.7, 29.4, 41.2], "LDA": [23.0, 27.8, 45.8]}, "optical_permittivity_along_a_b_c": {"PBEsol": [4.48, 4.48, 4.4], "LDA": [4.49, 4.49, 4.42]}, "normal to the film": {"static_permittivity's_numerical_range": {"r²SCAN+rVV10": [31.2, 37.3], "PBEsol": [35.4, 45.9], "LDA": [37.5, 53.3]}, "permittivity_between_fields_of_±1_MV_per_cm": {"r²SCAN+rVV10": 33.6, "PBEsol": 38.8, "LDA": 41.7}, "polarisation_gained_in_each_field_uC_per_cm2": {"r²SCAN+rVV10": [2.89, 2.89], "PBEsol": [3.35, 3.35], "LDA": [3.61, 3.61]}, "energy_stored_in_each_field_J_per_cm3": {"r²SCAN+rVV10": [1.44, 1.44], "PBEsol": [1.66, 1.66], "LDA": [1.78, 1.78]}}, "soft_mode_along_a_b_c_per_cm": {"r²SCAN+rVV10": [122, 122, 83], "PBEsol": [122, 122, 72], "LDA": [125, 125, 67]}, "its_share_of_the_ions'_permittivity": {"r²SCAN+rVV10": [0.11, 0.11, 0.44], "PBEsol": [0.15, 0.15, 0.49], "LDA": [0.13, 0.13, 0.59]}, "the_cell's_lowest_and_highest_optical_vibration_per_cm": {"PBEsol": [66, 783]}, "gap_eV": {"r²SCAN+rVV10": 4.68, "PBEsol": 4.11, "LDA": 4.13, "HSE06": 5.81, "dielectric-dependent hybrid": 6.3}, "dielectric-dependent_hybrid's_share_of_exact_exchange": 0.224, "space_group": {"r²SCAN+rVV10": "P2_1/c", "PBEsol": "P2_1/c", "LDA": "P2_1/c"}, "a_b_c_A": {"r²SCAN+rVV10": [3.943, 3.943, 28.342], "PBEsol": [3.935, 3.935, 28.261], "LDA": [3.9, 3.9, 27.983]}, "angles_deg": {"r²SCAN+rVV10": [89.6, 89.6, 90.0], "PBEsol": [89.6, 89.6, 90.0], "LDA": [89.5, 89.5, 90.0]}, "volume_per_formula_unit_A3": {"r²SCAN+rVV10": 220.26, "PBEsol": 218.79, "LDA": 212.77}, "mean_polar_shift_of_Zr_along_a_b_c_A": {"r²SCAN+rVV10": [0.0, 0.0, 0.0], "PBEsol": [0.0, 0.0, 0.0], "LDA": [0.0, 0.0, 0.0]}, "mean_angle_at_the_anions_that_join_octahedra_deg": {"r²SCAN+rVV10": 144.8, "PBEsol": 144.6, "LDA": 143.8}, "as_a_film": {"normal_along_a_b_c": [0.0, 0.0, 1.0], "mean_stress_in_the_plane_GPa": {"r²SCAN+rVV10": -6.1, "PBEsol": -5.9, "LDA": -6.4}, "energy_over_the_stress-free_cell_meV_per_formula_unit": {"r²SCAN+rVV10": 223.5, "PBEsol": 216.6, "LDA": 234.6}}, "what_explains_them_in_r²SCAN+rVV10": {"by_element": {"Ca": {"mean_bond_A": 2.367, "shortest_bond_A": 2.256, "coordination": 5.4, "largest_shift_A": 0.3, "mean_PBEsol_born_charge_along_a_b_c_e": [2.37, 2.37, 2.5]}, "Zr": {"mean_bond_A": 2.082, "shortest_bond_A": 2.053, "coordination": 6.0, "largest_shift_A": 0.14, "mean_PBEsol_born_charge_along_a_b_c_e": [5.83, 5.83, 5.3]}, "O": {"largest_shift_A": 0.7, "mean_PBEsol_born_charge_along_a_b_c_e": [-2.7, -2.7, -2.59]}}, "framework's_bonds": {"ideal": 36, "lost": 0, "new": 0}, "valence_edge": {"over_the_mean_potential_at_the_oxygen_cores_eV": 121.37, "elements'_shares": {"O": 0.95}}, "conduction_edge": {"over_the_mean_potential_at_the_oxygen_cores_eV": 126.05, "elements'_shares": {"Zr": 0.8, "Ca": 0.11, "O": 0.09}}}, "changes": {"from": "Ruddlesden–Popper Ca₄Zr₃O₁₀, as a (001) film at 0% biaxial strain", "1000 over the static permittivity normal to the film": {"r²SCAN+rVV10": -10.0, "PBEsol": -10.5, "LDA": -13.1, "methods_agree_on_the_sign": "yes"}, "1000 over the mean static permittivity": {"r²SCAN+rVV10": -2.1, "PBEsol": -2.7, "LDA": -5.5, "methods_agree_on_the_sign": "yes"}, "the permittivity between fields of ±1 MV/cm normal to the film": {"r²SCAN+rVV10": 8.4, "PBEsol": 10.9, "LDA": 14.2, "methods_agree_on_the_sign": "yes"}, "the gap, in eV": {"r²SCAN+rVV10": 0.07, "PBEsol": 0.05, "LDA": 0.06, "HSE06": 0.1, "dielectric-dependent hybrid": 0.08, "methods_agree_on_the_sign": "yes"}}, "run_times": ["a search with the learned potential PET-MAD, 2 runs (34 atoms): 130 to 174 s each on 16 vCPUs (AMD EPYC, Intel Xeon).", "PBEsol relaxation in VASP, 5 runs (34 atoms): 211 to 472 s each on 32 vCPUs (AMD EPYC, Intel Xeon).", "PBEsol forces on displaced atoms in VASP, 10 runs (34 atoms): 768 to 1,849 s each on 32 vCPUs (AMD EPYC, Intel Xeon).", "r²SCAN+rVV10 relaxation in VASP, 2 runs (34 atoms): 942 to 1,613 s each on 32 vCPUs (AMD EPYC, Intel Xeon).", "PBEsol permittivity and Born charges by perturbation theory in VASP, 3 runs (34 atoms): 1,650 to 2,199 s each on 32 vCPUs (AMD EPYC).", "r²SCAN+rVV10 forces on displaced atoms in VASP, 11 runs (34 atoms): 657 to 1,420 s each on 32 vCPUs (AMD EPYC, Intel Xeon).", "r²SCAN+rVV10 relaxation under constant forces in VASP (34 atoms): 1,376 s on 32 vCPUs (AMD EPYC).", "r²SCAN+rVV10 levels on a fine mesh in VASP (34 atoms): 499 s on 32 vCPUs (AMD EPYC).", "PBEsol relaxation under constant forces in VASP (34 atoms): 359 s on 32 vCPUs (Intel Xeon).", "PBEsol levels on a fine mesh in VASP, 3 runs (34 atoms): 112 to 215 s each on 32 vCPUs (AMD EPYC, Intel Xeon).", "LDA relaxation in VASP, 2 runs (34 atoms): 193 to 513 s each on 32 vCPUs (AMD EPYC, Intel Xeon).", "LDA forces on displaced atoms in VASP, 6 runs (34 atoms): 266 to 1,015 s each on 32 vCPUs (AMD EPYC, Intel Xeon).", "LDA permittivity and Born charges by perturbation theory in VASP (34 atoms): 2,288 s on 32 vCPUs (AMD EPYC).", "LDA relaxation under constant forces in VASP (34 atoms): 387 s on 32 vCPUs (Intel Xeon).", "LDA levels on a fine mesh in VASP (34 atoms): 316 s on 32 vCPUs (Intel Xeon).", "HSE06 single point in VASP, 2 runs (34 atoms): 1,042 to 1,534 s each on 32 vCPUs (AMD EPYC, Intel Xeon).", "dielectric-dependent hybrid single point in VASP (34 atoms): 1,251 s on 32 vCPUs (AMD EPYC)."]}